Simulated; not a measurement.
{"formula": "Mn2As2O7", "space_group": "C2/m", "property": "surface energy and band edges", "of": {"face": "(1 1 0)", "termination": "2 O, with Mn at 0.46 Å beneath it as cut"}, "method": {"name": "r²SCAN+U (U = 1.7 eV on Mn) on a slab, with HSE06 for the band edges that are marked so", "program": "dft", "known_error": "Magnets with a gap are untested, and on ten faces of other crystals ionisation energies were on average 0.8 eV too low in r²SCAN and 0.4 eV off in HSE06, and up to 1.7 and 1.1 too low. No slab in those tests had a U."}, "notes": ["The slab was started in the crystal's magnetic order, and no other was tried at the face.", "The moments are sizes, for each element's outermost atoms, however deep those lie. Each is within a sphere whose radius is about 0.4 of its atom's shortest bond, so a change in that bond at the face changes the value by that alone.", "The cut breaks 15.1 Mn–O (2.18 to 2.28 Å) bonds per nm², for the two new faces together.", "With a U, the d or f electrons at a face may have several states, and no other was sought.", "The slab is bare and stoichiometric. A learned potential (PET-OMat) chose its cut and starting positions, from which r²SCAN+U relaxed it, with its middle held. A reconstruction may have been missed.", "The remaining notes are on the crystal's structure and ground state.", "In our tests on oxides of divalent Mn or Ni, the gap in r²SCAN with a U was mostly too narrow, by up to 1.8 eV.", "r²SCAN+U can choose the wrong magnetic order, or give one to a crystal that really has none."], "caution": "The crystal's structure or ground state is in some doubt; see the notes after the results.", "structure": {"cell": {"a": 6.78, "b": 8.774, "c": 4.822, "beta": 102.72}, "sites": [["Mn", "4g", 0, 0.3069, 0], ["As", "4i", 0.2308, 0, 0.4055], ["O", "2c", 0, 0, 0.5], ["O", "4i", 0.3949, 0, 0.7213], ["O", "8j", 0.2346, 0.1592, 0.2149]], "relaxed_in": "r²SCAN+U (U = 1.7 eV on Mn)", "starting_structure": "a measured one from the Crystallography Open Database", "slab": {"atoms": 66, "thickness_A": 15.8, "surface_cell": {"a": 5.54, "b": 9.64, "gamma": 82.3}}}, "values": {"surface_energy_J_per_m2": 0.57, "ionisation_energy_eV": 6.33, "electron_affinity_eV": 3.93, "ionisation_energy_hse06_eV": 7.0, "electron_affinity_hse06_eV": 3.53, "gap_at_face_eV": 2.41, "tensile_surface_stress_averaged_over_directions_N_per_m": 1.9, "outer_atoms_move_out_from_slab_middle_A": {"O": {"least": -0.15, "greatest": 0.12}}, "moment_within_spheres_of_topmost_atoms_μB": {"Mn": 4.12}, "their_moment_within_spheres_in_the_crystal_μB": {"Mn": 4.24}}, "ground_state": {"method": "r²SCAN+U", "program": "dft", "energy_above_hull_meV_per_atom": 0, "magnetic_order": "antiferromagnetic"}, "notes_on_the_results": {"notes": ["The remaining notes are on the crystal's structure and ground state.", "In rougher runs, whose k-points may differ, another magnetic order lies only 1.4 meV per Mn above the one that is given, and has a gap in r²SCAN+U that is about 0.3 eV narrower."]}, "run_times": {"this_property": ["The learned potential PET-OMat, first guess at the structure, which DFT may not use (22 atoms): 16 s on 4 vCPUs (AMD EPYC).", "The learned potential PET-OMat, screening and relaxations of candidate slabs, 4 runs: from 2.2 min (at most 96 atoms, 1 face) to 10 min (at most 96 atoms, 10 faces) on 16 vCPUs (AMD EPYC), summing to 24 min.", "r²SCAN+U relaxation in a fixed cell, 6 runs (6 k-points, spin-polarised, cell with vacuum): from 42 s (44 atoms, 5 steps) to 6.4 min (132 atoms, 11 steps) on 16 vCPUs (AMD EPYC), summing to 13 min.", "r²SCAN+U single point, 12 runs (spin-polarised): from 11 s (22 atoms, 54 k-points) to 3.0 min (132 atoms, 9 k-points, cell with vacuum) on 16 vCPUs (AMD EPYC), summing to 9.6 min.", "r²SCAN+U single point with band energies, 3 runs (spin-polarised, cell with vacuum): from 2.1 min (110 atoms, 9 k-points, bands at 17 k-points) to 5.4 min (132 atoms, 9 k-points, bands at 16 k-points) on 16 vCPUs (AMD EPYC), summing to 9.7 min.", "r²SCAN+U single point with band energies (22 atoms, 30 k-points, bands at 1 k-point, spin-polarised): 23 s on 4 vCPUs (AMD EPYC).", "HSE06 single point (22 atoms, 30 k-points, spin-polarised): 35 s on 16 vCPUs (AMD EPYC).", "HSE06 single point, 3 runs (spin-polarised, cell with vacuum): from 2.4 min (44 atoms, 6 k-points) to 5.2 min (88 atoms, 4 k-points) on 16 vCPUs (AMD EPYC), summing to 10 min.", "Together these used 18 vCPU-hours.", "These runs were for 3 cuts of its faces together."]}}